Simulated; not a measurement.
{"formula": "Rh4IrPt5", "space_group": "P-1", "property": "Bader charges", "method": {"name": "r²SCAN, with Bader's analysis of the density", "program": "our DFT code", "known_error": "In our tests on over 100 crystals, our DFT code's and VASP's mean charges of an element differed by 0.01 e in the median, and by about 0.3 e at most, in perchlorates, where our DFT code's match a calculation with all the electrons."}, "notes": ["Sites are numbered by element in the order of the structure's list, and are given only where an element's atoms differ by 0.05 e or more.", "A Bader charge is not an oxidation state: in a salt it's usually smaller, and in an alloy it also counts how the atoms share the space.", "Our own script averages the atoms' charges, and gives any maximum of the density on a bond between two like atoms of a non-metal or metalloid to those atoms.", "Electrons between the atoms, as in an electride, count as an atom's unless the density has a maximum there.", "The values leave out spin–orbit coupling."], "values": {"mean_charges_e": {"Rh": 0.19, "Ir": 0.03, "Pt": -0.16}, "charges_of_unlike_sites_e": {"Pt1": -0.11, "Pt2": -0.19, "Pt3": -0.16}, "mean_basin_volumes_Å3": {"Rh": 13.4, "Ir": 15.0, "Pt": 15.4}}, "structure": {"cell": {"a": 4.745, "b": 5.482, "c": 6.124, "alpha": 77.06, "beta": 75.06, "gamma": 73.22}, "sites": [["Rh", "2i", 0.2018, 0.2965, 0.5999], ["Rh", "2i", 0.4027, 0.0965, 0.198], ["Ir", "1a", 0, 0, 0], ["Pt", "1c", 0, 0.5, 0], ["Pt", "2i", 0.2002, 0.8014, 0.6041], ["Pt", "2i", 0.3916, 0.6051, 0.2023]], "relaxed_in": "r²SCAN", "starting_structure": "a calculated one from the Alexandria database"}, "ground_state": {"method": "r²SCAN", "program": "our DFT code", "energy_above_hull_meV_per_atom": 26, "magnetic_order": "none"}, "run_times": {"this_property": ["Our DFT code, r²SCAN single point with Bader charges (10 atoms, 616 k-points): 30 s on 16 vCPUs (AMD EPYC)."]}}